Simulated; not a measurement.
{"formula": "Mg2C3", "space_group": "Pnnm", "property": "Seebeck coefficient against doping and temperature", "of": {"carriers": "holes"}, "method": {"name": "Boltzmann equation at a constant relaxation time, on HSE06's bands with spin–orbit coupling, as our own script fitted them to its levels and r²SCAN's", "program": "The DFT code and BoltzTraP2 26.3.1"}, "notes": ["BoltzTraP2 interpolated the bands from 463 k-points that symmetry leaves distinct, and misses further points near the edges by about 1 meV.", "Each mass is that of one parabolic band with as many holes and the same conductivity or Seebeck coefficient.", "While one sign of carrier conducts, the coefficient depends on how the relaxation time changes with energy, and not on its length. The second set of values has scattering in proportion to the density of states, which in doped crystals missed measurements by more, nearly always falling short, and sometimes had the wrong sign.", "Doping only moves the Fermi level in the static crystal's bands, which is crude at 10²¹ per cm³. Phonon drag and polarons are left out, and whether the crystal can be so doped or so heated isn't calculated.", "The remaining notes are on the crystal's structure and ground state.", "The gap in r²SCAN is typically 20 to 30% too narrow, by our tests."], "caution": "Some of these results are doubtful; see the notes after them.", "values": {"net_doping_per_cm3": [1e+18, 1e+19, 1e+20, 1e+21], "seebeck_coefficient_microvolt_per_K": {"300 K": [604, 406, 212, 65], "600 K": [689, 491, 295, 124], "900 K": [747, 549, 353, 173]}, "seebeck_coefficient_with_scattering_by_density_of_states_microvolt_per_K": {"300 K": [568, 371, 180, 33], "600 K": [642, 444, 248, 70], "900 K": [688, 489, 292, 108]}, "seebeck_coefficient_by_axis_microvolt_per_K": {"a": {"300 K": [598, 400, 206, 53], "600 K": [674, 476, 280, 105], "900 K": [736, 538, 342, 169]}, "b": {"300 K": [627, 428, 230, 56], "600 K": [696, 498, 300, 122], "900 K": [767, 569, 373, 203]}, "c": {"300 K": [604, 407, 213, 68], "600 K": [693, 495, 299, 129], "900 K": [749, 551, 354, 172]}}, "conductivity_over_relaxation_time_1e18_per_ohm_m_s": {"300 K": [0.025, 0.25, 2.4, 23], "600 K": [0.024, 0.24, 2.3, 22], "900 K": [0.022, 0.22, 2.2, 21]}, "conductivity_over_relaxation_time_by_axis_1e18_per_ohm_m_s": {"a": {"300 K": [0.017, 0.17, 1.6, 14], "600 K": [0.015, 0.15, 1.4, 12], "900 K": [0.013, 0.13, 1.3, 11]}, "b": {"300 K": [0.0021, 0.021, 0.22, 2.4], "600 K": [0.0022, 0.022, 0.22, 2.1], "900 K": [0.0022, 0.022, 0.22, 2.1]}, "c": {"300 K": [0.055, 0.55, 5.5, 53], "600 K": [0.054, 0.54, 5.4, 52], "900 K": [0.051, 0.51, 5.1, 49]}}, "fermi_level_below_the_valence_band_top_eV": {"300 K": [-0.12, -0.06, 0.01, 0.15], "600 K": [-0.29, -0.17, -0.05, 0.13], "900 K": [-0.49, -0.31, -0.12, 0.1]}, "conductivity_mass_in_electron_masses": {"300 K": [1.1, 1.1, 1.2, 1.2], "600 K": [1.2, 1.2, 1.2, 1.3], "900 K": [1.3, 1.3, 1.3, 1.4]}, "seebeck_mass_in_electron_masses": {"300 K": [2.3, 2.3, 2.3, 2.2], "600 K": [2.3, 2.3, 2.3, 2.4], "900 K": [2.4, 2.4, 2.4, 2.5]}, "highest_power_factor_over_relaxation_time_1e10_W_per_m_K2_s": {"300 K": 12, "600 K": 34, "900 K": 62}, "doping_at_that_power_factor_per_cm3": {"300 K": 2e+20, "600 K": 1e+21, "900 K": 1e+21}, "seebeck_coefficient_at_that_power_factor_microvolt_per_K": {"300 K": 144, "600 K": 124, "900 K": 173}, "gap_of_these_bands_eV": 2.42}, "structure": {"cell": {"a": 5.264, "b": 6.401, "c": 3.718}, "sites": [["Mg", "4g", 0.3917, 0.2089, 0], ["C", "2a", 0, 0, 0], ["C", "4g", 0.207, 0.8827, 0]], "relaxed_in": "r²SCAN", "starting_structure": "a calculated one from the Materials Project"}, "ground_state": {"method": "r²SCAN", "program": "dft", "energy_above_hull_meV_per_atom": 59, "magnetic_order": "none"}, "notes_on_the_results": {"notes": ["The bands are r²SCAN's, corrected by a fit to HSE06's own levels at 57 k-points. Near the edges the fit misses a point that is left out of it by about 1 meV, on average.", "The bands have a gap of 2.42 eV, against a gap of 1.98 eV in r²SCAN with spin–orbit coupling.", "Within 0.3 eV of their top, the valence bands have maxima at Γ (one valley).", "The values without an axis are for grains of all orientations side by side. It can conduct under 5% as well along b as it does at best, so the coefficient there is of little use.", "The highest power factor is sought among the dopings of 10¹⁷ to 10²¹ per cm³ that give the coefficient the carriers' own sign, and leave the Fermi level within 0.5 eV of the gap. At 600 and 900 K it is still rising at one of those limits."], "on_the_method": {"known_error": "In our only tests with gaps over 1 eV in r²SCAN, on three oxides and TiCoSb, whose gaps reach 2.2 eV, it fell short of all 14 measured coefficients, typically by a third."}}, "run_times": {"this_property": ["r²SCAN+SOC single point with band energies, 6 runs (10 atoms, 72 k-points): from 6 s (bands at 16 k-points) to 13 s (bands at 105 k-points) on 16 vCPUs (AMD EPYC), summing to 56 s.", "r²SCAN+SOC single point with band energies (10 atoms, 72 k-points, bands at 11 k-points): 8 s on 4 vCPUs (AMD EPYC).", "Gaussian-process model of a hybrid's correction to the bands, 3 runs: 1 to 2 s each on 4 vCPUs (AMD EPYC), summing to 5 s.", "HSE06+SOC single point with band energies, 2 runs (10 atoms, 54 k-points, light settings): 45 s (bands at 18 k-points) and 47 s (bands at 23 k-points) on 16 vCPUs (AMD EPYC).", "BoltzTraP2, band interpolation and Boltzmann transport (10 atoms, 8 bands, 463 irreducible k-points): 23 s on 4 vCPUs (AMD EPYC).", "BoltzTraP2, band interpolation and search for valleys (10 atoms, 8 bands, 463 irreducible k-points): 18 s on 4 vCPUs (AMD EPYC).", "Together these used 43 vCPU-minutes."]}}